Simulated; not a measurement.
{"formula": "Fr3IrH6", "space_group": "Fm-3m", "property": "band gap", "method": {"name": "HSE06, without phonons or spin–orbit coupling, but for the values that name the coupling", "program": "dft", "known_error": "In our tests on nine compounds of Pd, Pt or Ir without moments, none an oxide, fluoride or chloride, HSE06 missed the measured gap by 0.3 eV on average, either way."}, "notes": ["If this gap lies between the filled and the empty d levels of Ir, excitations within that shell can absorb light far below it.", "The change that spin–orbit coupling makes to the gap is from HSE06 made self-consistent with it.", "The remaining notes are on the crystal's structure and ground state.", "Nearly all the compounds of Fr from which the hull is built are copies of like elements' compounds, so a missing competing phase is likelier than usual."], "structure": {"cell": {"a": 9.285}, "sites": [["Fr", "4a", 0, 0, 0], ["Fr", "8c", 0.25, 0.25, 0.25], ["Ir", "4b", 0.5, 0.5, 0.5], ["H", "24e", 0.319, 0, 0]], "relaxed_in": "r²SCAN", "starting_structure": "a guess, made by putting other elements into another crystal's structure, with its cell estimated from like compounds, by learned potentials and a fit to DFT's volumes"}, "values": {"band_gap_eV": 4.03, "gap_type": "direct", "valence_top_at": "Γ", "conduction_bottom_at": "Γ", "least_direct_gap_eV": 4.03, "band_gap_with_spin_orbit_eV": 3.66, "least_direct_gap_with_spin_orbit_eV": 3.66}, "ground_state": {"method": "r²SCAN", "program": "dft", "energy_above_hull_meV_per_atom": 0, "band_gap_eV": 3.17, "band_gap_with_spin_orbit_eV": 2.89, "magnetic_order": "none"}, "run_times": {"this_property": ["HSE06 single point with band energies (10 atoms, 3×3×3 k-mesh, bands at 4 k-points): 8 s on 16 vCPUs (AMD EPYC).", "HSE06 single point (10 atoms, 16 k-points): 6 s on 16 vCPUs (Intel Xeon).", "HSE06+SOC single point (10 atoms, 16 k-points): 65 s on 16 vCPUs (Intel Xeon).", "Together these used 21 vCPU-minutes."]}}